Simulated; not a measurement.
{"series": "Guests making the same hops into vacancies of amorphous Ru₇₀Ta₃₀, in which only the guest changes", "guest": "Al", "host": "amorphous Ru₇₀Ta₃₀", "what": "One Al atom on a site of Ru, hopping into a vacancy of that site's element beside it. A real glass needn't diffuse by vacancies, which can close up, above all when it's warm.", "method": "Plane-wave PAW DFT in our DFT code, in neutral cells at the host's own lattice, with a Gaussian smearing of 0.1 eV and no vibrational terms. r²SCAN relaxed the atoms to about 0.025 eV/Å, and ran climbing-image elastic bands to 0.06, at the one k-point (¼, ¼, ¼) and without the program's default test that a top has only one unstable direction. Its energies are single points with a search for lower electronic states, on a shifted 2×2×2 mesh, with a smooth cutoff centred on 510 eV, and are extrapolated to no smearing. PBEsol and RPBE have the same structures, scaled to the host's volume in that functional, with no relaxation or search of their own, so a very low barrier can come out negative. They start from r²SCAN's state, or for a foreign guest from V to Ni afresh, with a moment on it.", "search": "The learned potential PET-MAD-S 1.6 tried 24 random vacancies, each with up to three of its nearest like atoms. 16 stayed open at both ends of a hop with a barrier, and each took its easiest such hop. r²SCAN ran 12 of them for the host's own atom, and these are among those that it confirmed. So they aren't a fair sample of all its sites, and probably favour that atom over a guest. A guest starts from that atom's band. The potential also relaxed three bowed paths for it, and r²SCAN ran the lowest that went another way, if that was about as low. Other neighbours' hops, and the vacancy's way back round the guest, weren't tried.", "definitions": "The substitution energy is that of exchanging a host atom for the guest, with both elements as reservoirs. It and the binding count from any lower state to which the host relaxed once its atom was put back (host_settled_by_eV). A vacancy's formation energy is against its own element too. The binding is positive where the guest makes the vacancy cheaper to form. The barrier is the path's top over its start. The activation over the host's own atom is the guest's barrier, less that atom's on the same hop and less the binding. An element's reference is its crystal, relaxed in each functional: face-centred cubic Al; hexagonal close-packed Ru. A rate is (kT/h) exp(−barrier/kT), with that prefactor assumed, for a guest that is already at the start. It ignores the hop back, and so is no rate of diffusion. Neighbours lie within 0.45 Å of the sum of the two covalent radii. Charges and volumes are Bader's, and are null where the program warned of unstable basins at or beside the guest, and for Be, whose charges proved erratic. Moments are Hirshfeld's, and in a host that is otherwise no magnet a small one on the cell alone may be an artefact. atoms_near lists those within 3.6 Å of the guest, by their x, y and z from it in Å. band is at the one k-point, and gives each image's distance of the guest from its start in Å, and its energy in eV. Of the other bands, an unfinished one was usually stopped as too high, so its top is no saddle, and one to no well ends under 0.05 eV below its top. band's_warnings are the program's own codes. estimated_change_at_a_relaxed_volume_eV comes from the pressures and the bulk modulus, and isn't included in any value.", "lab_check": "This missed its check. In 14 cases in glasses of metals alone, changes between guests in the main method's mean activation over the host's own atom were set against those in measured activation energies of diffusion (Hahn et al., 1987; Dörner and Mehrer, 1991; Sharma et al., 1994; Faupel et al., 2003). They were off by a mean of 0.28 eV, or 99% of their measured size, and 3 of the 6 over 0.3 eV had the right sign. No barrier, binding, substitution energy or vacancy's energy was checked by itself.", "known_errors": "Sites differ, and one guest's barriers in one host scatter by a median 60% of their mean. A missed path leaves a barrier too high. Twice as many bowed paths from another seed moved 48 barriers by a mean of 0.000 eV (0.0% of their mean size). Going from the one k-point to the mesh moved 1309 barriers of voids and vacancies by a mean of 0.05 eV (5% of their mean size), and a 3×3×3 mesh then moved 16 voids' barriers by a mean of 0.02 eV (1% of their mean size). VASP's r²SCAN, on the same structures, differed from 23 barriers by a mean of 0.005 eV (0.5% of their mean size). The test of a top's order left 13 voids' barriers unchanged, 12 of them in metallic glasses. Three more, in trial cells of nitrides, gave no comparison, as the repeat found a lower start. No larger cell was tried.", "the_host": {"cells": "3 periodic cells with no surface, chosen from four or five for a low energy and no strong Bragg peak, though so small a cell can be partly ordered or demixed. Learned potentials quenched them from the melt (NEP89, under 1 GPa, at about 100 K/ps; PET-MAD-S 1.6 at about 60 K/ps). The learned PET-MAD-S 1.6 annealed each briefly and kept whichever of 460 or more local disturbances, swaps of unlike atoms among them, lowered it, and r²SCAN relaxed it to about zero stress. Such a glass can still settle further, and a deposited film can be more porous, less pure or crystalline.", "atoms_in_a_cell": {"Ru": 70, "Ta": 30}, "in_r²SCAN_without_spin": {"density_g_cm3": 13.65, "one_cell's_rough_bulk_modulus_GPa": 280, "states_at_the_Fermi_level_per_eV_and_atom": 0.82, "mean_Bader_charges_e": {"Ru": -0.55, "Ta": 1.28}}}, "over_the_hops": {"on_Ru_sites": {"substitution_energy_eV": {"count": 4, "mean": {"r²SCAN": -0.85, "PBEsol": -0.77, "RPBE": -0.77}, "r²SCAN's_range": [-0.91, -0.72], "r²SCAN's_standard_error": 0.04, "methods'_agreement_beyond_0.05_eV": {"on_each_member's_sign": {"agree": 4, "disagree": 0}, "on_each_pair's_order": {"agree": 3, "disagree": 0, "too_close_to_tell": 3}}}, "binding_to_the_vacancy_eV": {"count": 4, "mean": {"r²SCAN": 0.15, "PBEsol": 0.2, "RPBE": 0.16}, "r²SCAN's_range": [0.12, 0.21], "r²SCAN's_standard_error": 0.02, "methods'_agreement_beyond_0.05_eV": {"on_each_member's_sign": {"agree": 4, "disagree": 0}, "on_each_pair's_order": {"agree": 3, "disagree": 0, "too_close_to_tell": 3}}}, "barrier_eV": {"count": 4, "mean": {"r²SCAN": 0.26, "PBEsol": 0.18, "RPBE": 0.2}, "r²SCAN's_range": [0.05, 0.46], "r²SCAN's_standard_error": 0.09, "methods'_agreement_beyond_0.05_eV": {"on_each_member's_sign": {"agree": 3, "disagree": 0, "too_close_to_tell": 1}, "on_each_pair's_order": {"agree": 6, "disagree": 0}}}, "activation_over_the_host's_own_atom_eV": {"count": 4, "mean": {"r²SCAN": -0.37, "PBEsol": -0.42, "RPBE": -0.36}, "r²SCAN's_range": [-0.55, -0.01], "r²SCAN's_standard_error": 0.12, "methods'_agreement_beyond_0.05_eV": {"on_each_member's_sign": {"agree": 3, "disagree": 0, "too_close_to_tell": 1}, "on_each_pair's_order": {"agree": 6, "disagree": 0}}}}}, "hops": [{"hop": 1, "cell": 1, "between_sites_of": "Ru", "barrier_eV": {"r²SCAN": 0.21, "PBEsol": 0.14, "RPBE": 0.16}, "end_over_start_eV": {"r²SCAN": -1.21, "PBEsol": -1.2, "RPBE": -1.16}, "substitution_energy_eV": {"r²SCAN": -0.89, "PBEsol": -0.78, "RPBE": -0.79}, "binding_to_the_vacancy_eV": {"r²SCAN": 0.12, "PBEsol": 0.2, "RPBE": 0.14}, "activation_over_the_host's_own_atom_eV": {"r²SCAN": -0.01, "PBEsol": -0.17, "RPBE": -0.06}, "barrier_of_the_host's_own_atom_eV": {"r²SCAN": 0.1, "PBEsol": 0.12, "RPBE": 0.08}, "vacancy's_formation_energy_with_no_guest_eV": {"r²SCAN": 2.26, "PBEsol": 2.39, "RPBE": 2.13}, "log10_of_the_hop's_rate_per_s": {"100 °C": {"r²SCAN": 10.1, "PBEsol": 11.0, "RPBE": 10.8, "spread": 0.9}, "400 °C": {"r²SCAN": 11.6, "PBEsol": 12.1, "RPBE": 12.0, "spread": 0.5}}, "in_r²SCAN": {"with_no_vacancy": {"distance_from_the_site_Å": 0.1, "neighbours": {"Ru": {"count": 7, "shortest_Å": 2.44, "mean_Å": 2.65}, "Ta": {"count": 5, "shortest_Å": 2.72, "mean_Å": 2.97}}, "charge_e": 1.79, "volume_Å³": 6.1, "moment_μB": 0.0}, "at_the_start": {"neighbours": {"Ru": {"count": 5, "shortest_Å": 2.41, "mean_Å": 2.62}, "Ta": {"count": 5, "shortest_Å": 2.81, "mean_Å": 2.95}}, "charge_e": 1.55, "volume_Å³": 8.1, "moment_μB": 0.0, "atoms_near": "Ru 2.37 -0.35 0.30; Ru -1.62 1.44 1.06; Ru -2.48 -0.09 -0.92; Ru -0.72 1.97 -1.70; Ta -0.64 -0.99 -2.55; Ta 1.26 2.55 -0.20; Ta 0.25 -2.87 -0.18; Ru 1.99 0.75 -2.02; Ta -2.17 -1.45 1.55; Ta 1.64 1.29 2.38; Ru 1.78 -1.84 -1.88; Ru -0.81 0.61 3.41"}, "at_the_top": {"neighbours": {"Ru": {"count": 4, "shortest_Å": 2.38, "mean_Å": 2.65}, "Ta": {"count": 4, "shortest_Å": 2.79, "mean_Å": 2.91}}, "charge_e": 1.46, "volume_Å³": 9.2, "moment_μB": 0.0, "atoms_near": "Ru 2.29 -0.26 -0.58; Ru -1.82 1.55 0.19; Ru -0.83 0.71 2.52; Ta -2.28 -1.41 0.77; Ta 0.16 -2.75 -1.03; Ta 1.93 1.42 1.71; Ta 1.25 2.51 -1.01; Ru -2.53 -0.02 -1.70; Ru -0.73 2.03 -2.52; Ta -0.57 -0.77 -3.23; Ru 1.91 0.75 -2.85"}, "moving_most_across_the_top": "the guest", "at_the_end": {"neighbours": {"Ru": {"count": 7, "shortest_Å": 2.53, "mean_Å": 2.65}, "Ta": {"count": 4, "shortest_Å": 2.82, "mean_Å": 2.92}}, "charge_e": 1.77, "volume_Å³": 6.7, "moment_μB": 0.0}, "jump_Å": 2.46, "neighbours_left_behind": 6, "other_atoms_that_moved_over_1_Å": [], "band": [[0.0, 0.0], [0.2, 0.06], [0.8, 0.18], [1.4, -0.04], [2.0, -0.87], [2.4, -1.27], [2.5, -1.28]], "moved_with_spin": false, "rise_in_the_cell's_pressure_from_start_to_top_GPa": -0.01, "estimated_change_at_a_relaxed_volume_eV": {"barrier": 0.0}}}, {"hop": 2, "cell": 1, "between_sites_of": "Ru", "barrier_eV": {"r²SCAN": 0.46, "PBEsol": 0.34, "RPBE": 0.38}, "end_over_start_eV": {"r²SCAN": -0.05, "PBEsol": -0.09, "RPBE": -0.04}, "substitution_energy_eV": {"r²SCAN": -0.72, "PBEsol": -0.67, "RPBE": -0.68}, "binding_to_the_vacancy_eV": {"r²SCAN": 0.15, "PBEsol": 0.18, "RPBE": 0.15}, "activation_over_the_host's_own_atom_eV": {"r²SCAN": -0.42, "PBEsol": -0.42, "RPBE": -0.37}, "barrier_of_the_host's_own_atom_eV": {"r²SCAN": 0.73, "PBEsol": 0.59, "RPBE": 0.6}, "vacancy's_formation_energy_with_no_guest_eV": {"r²SCAN": 1.23, "PBEsol": 1.34, "RPBE": 1.17}, "log10_of_the_hop's_rate_per_s": {"100 °C": {"r²SCAN": 6.7, "PBEsol": 8.2, "RPBE": 7.7, "spread": 1.5}, "400 °C": {"r²SCAN": 9.7, "PBEsol": 10.6, "RPBE": 10.3, "spread": 0.9}}, "in_r²SCAN": {"with_no_vacancy": {"distance_from_the_site_Å": 0.1, "neighbours": {"Ru": {"count": 8, "shortest_Å": 2.56, "mean_Å": 2.75}, "Ta": {"count": 3, "shortest_Å": 2.7, "mean_Å": 2.78}}, "charge_e": 1.71, "volume_Å³": 6.8, "moment_μB": 0.0}, "at_the_start": {"neighbours": {"Ru": {"count": 8, "shortest_Å": 2.62, "mean_Å": 2.82}, "Ta": {"count": 4, "shortest_Å": 2.72, "mean_Å": 2.93}}, "charge_e": 1.53, "volume_Å³": 8.2, "moment_μB": 0.0, "atoms_near": "Ru -1.10 1.85 1.49; Ru 1.96 -1.52 0.90; Ru 1.75 -1.08 -1.76; Ta -2.25 -0.94 -1.19; Ta 1.49 1.77 1.48; Ru -2.24 -0.60 1.56; Ru -0.72 0.51 -2.65; Ru 0.12 -2.75 -0.70; Ru 2.91 0.74 -0.34; Ta -0.40 -2.33 1.93; Ru 0.13 -0.08 3.11; Ta 1.49 1.65 -2.31"}, "at_the_top": {"neighbours": {"Ru": {"count": 4, "shortest_Å": 2.47, "mean_Å": 2.73}, "Ta": {"count": 4, "shortest_Å": 2.79, "mean_Å": 2.91}}, "charge_e": 1.64, "volume_Å³": 8.6, "moment_μB": 0.0, "atoms_near": "Ru -0.60 0.71 2.29; Ru -0.31 -0.47 -2.41; Ta 1.88 0.21 2.06; Ru -2.74 0.28 0.86; Ta -1.75 -2.06 -1.01; Ta -2.35 1.17 -1.42; Ta 1.93 0.69 -2.17; Ru -1.67 -1.88 1.80; Ru 2.02 -1.95 -1.45; Ru -0.05 3.07 -0.99; Ru 3.35 -0.10 -0.16; Ru -1.78 2.75 0.79; Ru 0.71 2.94 1.63; Ru 2.34 2.63 -0.48; Ru 0.44 -3.53 -0.24"}, "moving_most_across_the_top": "the guest", "at_the_end": {"neighbours": {"Ru": {"count": 7, "shortest_Å": 2.51, "mean_Å": 2.72}, "Ta": {"count": 4, "shortest_Å": 2.75, "mean_Å": 2.93}}, "charge_e": 1.74, "volume_Å³": 7.1, "moment_μB": 0.0}, "jump_Å": 2.16, "neighbours_left_behind": 7, "other_atoms_that_moved_over_1_Å": [], "band": [[0.0, 0.0], [0.1, 0.1], [0.1, 0.18], [0.2, 0.19], [0.5, 0.23], [1.2, 0.45], [1.8, 0.25], [2.0, 0.15], [2.1, 0.01], [2.2, -0.14], [2.2, -0.1]], "band's_warnings": ["neb_end_point"], "moved_with_spin": false, "rise_in_the_cell's_pressure_from_start_to_top_GPa": -0.03, "estimated_change_at_a_relaxed_volume_eV": {"barrier": 0.0}}}, {"hop": 3, "cell": 2, "between_sites_of": "Ru", "barrier_eV": {"r²SCAN": 0.33, "PBEsol": 0.23, "RPBE": 0.23}, "end_over_start_eV": {"r²SCAN": -0.61, "PBEsol": -0.69, "RPBE": -0.62}, "substitution_energy_eV": {"r²SCAN": -0.91, "PBEsol": -0.86, "RPBE": -0.84}, "binding_to_the_vacancy_eV": {"r²SCAN": 0.13, "PBEsol": 0.16, "RPBE": 0.13}, "activation_over_the_host's_own_atom_eV": {"r²SCAN": -0.49, "PBEsol": -0.49, "RPBE": -0.47}, "barrier_of_the_host's_own_atom_eV": {"r²SCAN": 0.7, "PBEsol": 0.56, "RPBE": 0.57}, "vacancy's_formation_energy_with_no_guest_eV": {"r²SCAN": 2.41, "PBEsol": 2.62, "RPBE": 2.3}, "log10_of_the_hop's_rate_per_s": {"100 °C": {"r²SCAN": 8.4, "PBEsol": 9.8, "RPBE": 9.8, "spread": 1.4}, "400 °C": {"r²SCAN": 10.7, "PBEsol": 11.4, "RPBE": 11.4, "spread": 0.7}}, "in_r²SCAN": {"with_no_vacancy": {"distance_from_the_site_Å": 0.1, "neighbours": {"Ru": {"count": 8, "shortest_Å": 2.46, "mean_Å": 2.57}, "Ta": {"count": 3, "shortest_Å": 2.75, "mean_Å": 3.05}}, "charge_e": 1.98, "volume_Å³": 5.2, "moment_μB": 0.0}, "at_the_start": {"neighbours": {"Ru": {"count": 7, "shortest_Å": 2.49, "mean_Å": 2.6}, "Ta": {"count": 4, "shortest_Å": 2.76, "mean_Å": 3.12}}, "charge_e": 1.85, "volume_Å³": 6.3, "moment_μB": 0.0, "atoms_near": "Ru -1.67 -0.48 1.79; Ru -1.11 -1.72 -1.43; Ru 1.10 -1.16 1.99; Ru 1.09 -0.45 -2.28; Ru -0.51 2.13 1.39; Ru 2.62 -0.05 -0.11; Ta 1.22 2.25 -1.02; Ru 1.43 -2.47 -0.42; Ta -1.28 1.01 -2.64; Ta -0.92 -3.03 0.85; Ta 2.12 1.50 2.07; Ru -1.25 2.98 -0.91"}, "at_the_top": {"neighbours": {"Ru": {"count": 7, "shortest_Å": 2.44, "mean_Å": 2.74}, "Ta": {"count": 2, "shortest_Å": 2.75, "mean_Å": 2.84}}, "charge_e": 1.77, "volume_Å³": 7.2, "moment_μB": 0.0, "atoms_near": "Ru -0.03 -2.05 -1.32; Ru -0.72 -0.72 2.24; Ru 0.54 1.89 1.63; Ru -0.26 2.59 -0.79; Ta -0.30 0.66 -2.66; Ta 2.16 1.82 -0.78; Ru 2.04 -0.75 -2.02; Ru -2.08 1.92 0.93; Ru 1.87 -1.37 1.96; Ru -2.23 -2.26 0.54; Ta -2.49 -1.53 -1.84; Ta 0.02 -3.32 1.04; Ru 3.55 -0.39 0.11; Ru -3.28 -0.19 1.45"}, "moving_most_across_the_top": "the guest", "at_the_end": {"neighbours": {"Ru": {"count": 7, "shortest_Å": 2.55, "mean_Å": 2.7}, "Ta": {"count": 3, "shortest_Å": 2.86, "mean_Å": 2.94}}, "charge_e": 1.68, "volume_Å³": 7.5, "moment_μB": 0.0}, "jump_Å": 2.17, "neighbours_left_behind": 7, "other_atoms_that_moved_over_1_Å": [], "band": [[0.0, 0.0], [0.1, 0.02], [0.2, 0.08], [0.8, 0.27], [1.0, 0.3], [1.3, 0.27], [2.0, 0.04], [2.2, -0.07], [2.3, -0.18], [2.3, -0.4], [2.2, -0.47]], "moved_with_spin": false, "rise_in_the_cell's_pressure_from_start_to_top_GPa": -0.01, "estimated_change_at_a_relaxed_volume_eV": {"barrier": 0.0}}}, {"hop": 4, "cell": 3, "between_sites_of": "Ru", "barrier_eV": {"r²SCAN": 0.05, "PBEsol": 0.0, "RPBE": 0.02}, "end_over_start_eV": {"r²SCAN": -0.49, "PBEsol": -0.53, "RPBE": -0.46}, "substitution_energy_eV": {"r²SCAN": -0.89, "PBEsol": -0.77, "RPBE": -0.77}, "binding_to_the_vacancy_eV": {"r²SCAN": 0.21, "PBEsol": 0.28, "RPBE": 0.23}, "activation_over_the_host's_own_atom_eV": {"r²SCAN": -0.55, "PBEsol": -0.6, "RPBE": -0.54}, "barrier_of_the_host's_own_atom_eV": {"r²SCAN": 0.39, "PBEsol": 0.33, "RPBE": 0.33}, "vacancy's_formation_energy_with_no_guest_eV": {"r²SCAN": 1.48, "PBEsol": 1.52, "RPBE": 1.36}, "log10_of_the_hop's_rate_per_s": {"100 °C": {"r²SCAN": 12.2, "PBEsol": 12.9, "RPBE": 12.7, "spread": 0.7}, "400 °C": {"r²SCAN": 12.8, "PBEsol": 13.1, "RPBE": 13.0, "spread": 0.3}}, "in_r²SCAN": {"with_no_vacancy": {"distance_from_the_site_Å": 0.2, "neighbours": {"Ru": {"count": 6, "shortest_Å": 2.46, "mean_Å": 2.58}, "Ta": {"count": 5, "shortest_Å": 2.6, "mean_Å": 2.82}}, "charge_e": 1.79, "volume_Å³": 5.8, "moment_μB": 0.0}, "at_the_start": {"neighbours": {"Ru": {"count": 5, "shortest_Å": 2.44, "mean_Å": 2.6}, "Ta": {"count": 5, "shortest_Å": 2.64, "mean_Å": 2.85}}, "charge_e": 1.7, "volume_Å³": 6.7, "moment_μB": 0.0, "atoms_near": "Ru -1.60 -1.52 -1.03; Ru -0.93 1.80 1.38; Ru 2.44 -0.28 0.39; Ru 0.63 -2.47 0.19; Ta 0.85 0.07 2.50; Ta -0.62 1.30 -2.23; Ta 1.35 -1.45 -2.12; Ta -2.80 1.07 -0.19; Ta 1.27 2.76 -0.01; Ru 1.96 1.10 -2.10"}, "at_the_top": {"neighbours": {"Ru": {"count": 5, "shortest_Å": 2.36, "mean_Å": 2.61}, "Ta": {"count": 5, "shortest_Å": 2.6, "mean_Å": 2.96}}, "charge_e": 1.74, "volume_Å³": 7.0, "moment_μB": 0.0, "atoms_near": "Ru -1.24 -1.17 -1.63; Ru -0.47 2.20 0.96; Ru 1.09 -2.19 -0.35; Ta 1.39 0.65 2.10; Ru 2.78 0.15 -0.07; Ta -0.12 1.62 -2.40; Ta -2.40 1.52 -0.59; Ru 0.22 -2.10 2.11; Ta -2.29 0.23 2.19; Ta 1.76 -0.96 -2.52"}, "moving_most_across_the_top": "the guest", "at_the_end": {"neighbours": {"Ru": {"count": 6, "shortest_Å": 2.48, "mean_Å": 2.69}, "Ta": {"count": 4, "shortest_Å": 2.78, "mean_Å": 2.84}}, "charge_e": 1.61, "volume_Å³": 7.4, "moment_μB": 0.0}, "jump_Å": 2.18, "neighbours_left_behind": 5, "other_atoms_that_moved_over_1_Å": [], "band": [[0.0, 0.0], [0.3, 0.05], [0.8, 0.09], [1.2, 0.01], [1.7, -0.22], [2.0, -0.43], [2.2, -0.47]], "moved_with_spin": false, "rise_in_the_cell's_pressure_from_start_to_top_GPa": -0.11, "estimated_change_at_a_relaxed_volume_eV": {"barrier": -0.01}}}], "run_times": ["r²SCAN relaxations and elastic bands in our DFT code, for a hop into a vacancy, 7 runs (99 atoms): 26 to 74 s each on one H200.", "searches for lower electronic states, and single points in r²SCAN, PBEsol and RPBE, in our DFT code, 14 runs (99 to 100 atoms): 44 to 164 s each on one H200.", "a search for paths on the learned potential PET-MAD-S 1.6, 4 runs (99 atoms): 281 to 748 s each on 4 vCPUs (AMD EPYC).", "r²SCAN relaxations in our DFT code, of a guest on the host's site, 4 runs (100 atoms): 194 to 293 s each on 8 vCPUs (AMD EPYC, Intel Xeon).", "r²SCAN relaxations and elastic bands in our DFT code, for a hop into a vacancy (99 atoms): 37 s on one H100.", "r²SCAN relaxation of an element's crystal in our DFT code, 2 runs (1 to 2 atoms): 6 to 12 s each on 8 vCPUs (AMD EPYC).", "PBEsol relaxation of an element's crystal in our DFT code, 2 runs (1 to 2 atoms): 5 to 9 s each on 8 vCPUs (AMD EPYC).", "RPBE relaxation of an element's crystal in our DFT code, 2 runs (1 to 2 atoms): 6 to 8 s each on 8 vCPUs (AMD EPYC).", "searches for lower electronic states, and single points in r²SCAN, PBEsol and RPBE, in our DFT code (100 atoms): 60 s on one H100."]}